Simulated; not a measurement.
{"material": "amorphous LaAlO₃", "defect": "Bi in place of La", "method": "These results are calculated by density functional theory, in the hybrid HSE06 unless a key names another functional. The film is modelled by 6 periodic cells, with no surface, which were chosen from 8 for a low energy and a wide gap. First the learned potential PET-MAD-S 1.6 quenched them from the melt at about 60 K/ps, with springs to keep hot anions from pairing. r²SCAN then aged each by keeping whichever of over 100 local disturbances lowered it, and r²SCAN+rVV10 relaxed it to zero stress. Plain r²SCAN then relaxed its atoms once more. Each site is a random La atom of a cell. The film only relaxes about the defect, and isn't melted or annealed with it, so an impurity that was there during growth may be bonded otherwise. Our plane-wave PAW DFT code relaxed each charge at fixed volume and spin, first in r²SCAN (500 eV) from distorted starts and from the neighbouring charges' structures, and then in HSE06 (450 eV) from the best of those, at the k-point (¼, ¼, ¼), with Γ too for the band edges. Spin–orbit coupling and zero-point motion are left out. Charged cells have Kumagai and Oba's correction, and vertical levels that of Gake et al., both in our own code, with the film's dielectric constants from perturbation theory in r²SCAN, at Γ in one to three of its cells.", "known_error": "In our tests, mostly on vacancies, H and main-group guests in oxides and nitrides, a site's thermodynamic level in HSE06 moved by 0.05 eV in VASP at the same structures (root mean square), by 0.2 in a cell four times as large, and by 0.2 with 60% more starts, which moved a mean of six sites by 0.1. Most hardly moved, and a few by 1 eV or more. Those starts moved HSE06's vertical levels by 0.4 eV, and formation energies in both HSE06 and r²SCAN by 0.2, apart from two sites in Si₃N₄. Where we compared them, HSE06's gaps of such cells lay from about 1.5 eV under measured ones (SiO₂ and AlN) to about 1 over (Nb₂O₅), so whether a level near an edge is in a real film's gap isn't settled.", "check_against_measurements": "In HSE06, eleven vertical levels in amorphous oxides were 0.9 eV from measured absorption, photoemission and detrapping energies (root mean square), which misses our bar of 0.6, though an absorption also has the attraction that these leave out. The error in a change was 1.2 eV, against 2.1 for predicting none. HSE06's thermodynamic levels in two silicate glasses failed against redox potentials in melts: under 80% of pairs were in order, and changes were worse than predicting none. A melt compensates each charge and these cells don't, and the errors follow the defect's charge, by about 1 eV for each unit.", "definitions": "A level is the Fermi level at which two relaxed charges are equal in energy, whatever barrier lies between them. A vertical level keeps the atoms of its first charge, and has no attraction between electron and hole. Each method's edges are its own highest filled and lowest empty levels of the same cell with nothing added. They can be tail states, and they and the film's own traps can lie on the miscoordinated atoms that a fast quench leaves. U is the level at which a charge gains an electron less that at which it loses one. It is given only at sites where every carrier is on or beside the defect, and the spin on the Bi changes in both steps with no bond between anions made or broken, so its mean needn't be the difference of the mean levels. A carrier counts as spread if under about half of it lies in a sphere of 15 atoms' volume. So small a cell can't hold a shallow, hydrogen-like state. A state with no unpaired electron is spin-restricted. Each method has its own state of each charge, which is the lowest that it found, except that one with a spread carrier has to be 0.7 eV lower to count, and one with a carrier trapped elsewhere 0.5 eV. Charges that weren't tried can be lower, as the film itself can trap further carriers. A bond is any contact within 0.45 Å of the covalent radii's sum that no third atom bridges at over 80°. Formation energies have the Fermi level at the method's own valence edge, and exchange atoms with rhombohedral Bi and double hcp La. They leave out what the glass itself gained, where undoing the defect shows a gain. If the Bi held all the change, its formal valence would be the charge plus 3. An atom's spin or share is that in its Voronoi cell.", "charges_tried": ["+2", "+1", "0", "−1"], "site": "1 of 6", "place_angstrom": [4.63, 10.68, 2.52], "bonds_of_the_La_that_was_there_in_r2scan": "O at 2.35, O at 2.44, O at 2.52, O at 2.62, O at 2.63, O at 2.63, O at 2.68, O at 3.16 Å", "the_host_cells_atoms_by_number_of_bonds_in_r2scan": {"Al": {"4": 18, "5": 3}, "La": {"6": 6, "7": 9, "8": 5, "9": 1}, "O": {"3": 19, "4": 42, "5": 2}}, "structure_before_relaxing_made_from_the_r2scan_host": {"lattice_angstrom": [[11.308, -0.097, 0.206], [-0.097, 11.416, 0.007], [0.204, 0.007, 11.607]], "positions_angstrom": {"Al1": [1.47, 2.74, 6.25], "Al2": [2.61, 8.55, 4.9], "Al3": [5.11, 5.37, 9.05], "Al4": [10.72, 0.56, 5.37], "Al5": [3.9, 3.0, 1.41], "Al6": [9.84, 9.94, 7.42], "Al7": [2.59, 4.5, 3.79], "Al8": [10.85, 7.65, 5.43], "Al9": [9.4, 4.23, 0.49], "Al10": [3.88, 0.74, 11.05], "Al11": [4.68, 2.21, 4.29], "Al12": [1.26, 10.45, 0.66], "Al13": [3.54, 9.13, 10.35], "Al14": [1.08, 6.88, 10.67], "Al15": [7.06, 7.38, 7.76], "Al16": [10.46, 9.15, 10.4], "Al17": [0.74, 9.8, 3.15], "Al18": [0.61, 4.41, 1.35], "Al19": [4.67, 7.02, 3.39], "Al20": [3.34, 0.16, 5.91], "Al21": [7.64, 9.97, 2.11], "La22": [6.93, 4.98, 2.39], "La23": [7.05, 3.17, 10.75], "La24": [7.0, 4.27, 6.32], "La25": [1.61, 1.46, 2.86], "La26": [2.09, 5.69, 7.29], "La27": [3.55, 5.96, 0.56], "La28": [10.14, 7.19, 1.77], "La29": [7.06, 10.79, 10.01], "La30": [7.03, 7.64, 11.42], "La31": [4.37, 8.85, 7.37], "La32": [9.77, 5.81, 8.59], "La33": [1.37, 3.31, 9.9], "La34": [1.24, 11.2, 8.58], "La35": [10.24, 0.76, 11.65], "La36": [6.98, 11.3, 6.13], "La37": [7.73, 7.98, 4.71], "La38": [4.73, 2.14, 8.08], "La39": [10.33, 4.53, 4.85], "La40": [9.42, 1.89, 8.11], "La41": [8.16, 1.67, 3.16], "O42": [8.83, -0.09, 1.9], "O43": [5.46, 1.11, 10.31], "O44": [1.05, 4.07, 3.05], "O45": [3.28, 5.95, 3.18], "O46": [8.37, 1.33, 10.23], "O47": [6.22, 4.05, 8.69], "O48": [2.42, 3.74, 0.78], "O49": [3.03, 7.37, 6.08], "O50": [0.83, 0.72, 0.96], "O51": [9.27, 3.98, 6.99], "O52": [4.03, 8.61, 3.82], "O53": [9.3, 4.18, 10.26], "O54": [8.14, 8.28, 2.21], "O55": [8.94, 9.78, 10.97], "O56": [5.25, 9.03, 9.96], "O57": [11.01, 3.25, 0.4], "O58": [10.76, 9.21, 8.68], "O59": [0.01, 11.2, 3.86], "O60": [0.2, 9.25, 1.59], "O61": [5.29, 3.91, 0.98], "O62": [2.28, 4.11, 5.46], "O63": [8.03, 6.43, 6.65], "O64": [5.95, 1.5, 3.35], "O65": [5.06, 2.96, 5.77], "O66": [0.86, 5.82, 9.3], "O67": [6.89, 10.2, 3.76], "O68": [5.47, 5.98, 10.64], "O69": [3.55, 4.52, 8.88], "O70": [0.3, 2.2, 5.05], "O71": [9.04, 0.99, 5.26], "O72": [10.21, 4.85, 2.09], "O73": [9.87, 6.86, 4.19], "O74": [2.8, 9.53, 8.83], "O75": [7.05, 1.78, 7.45], "O76": [2.47, 1.4, 6.81], "O77": [3.68, 3.2, 3.19], "O78": [5.31, 6.98, 1.72], "O79": [2.21, 10.49, 2.44], "O80": [11.23, 1.38, 9.61], "O81": [0.78, 3.56, 7.61], "O82": [0.45, 10.33, 10.75], "O83": [5.43, 6.63, 7.86], "O84": [3.59, 0.8, 4.32], "O85": [8.13, 3.95, 4.2], "O86": [8.21, 5.77, 0.66], "O87": [6.28, 10.05, 0.96], "O88": [6.06, 6.34, 4.24], "O89": [0.99, 5.96, 0.57], "O90": [4.71, 11.34, 6.86], "O91": [3.79, 1.29, 1.13], "O92": [8.23, 3.04, 1.16], "O93": [2.86, 1.42, 9.79], "O94": [11.26, 6.31, 6.47], "O95": [3.17, 10.48, 11.45], "O96": [10.81, 7.54, 10.97], "O97": [0.94, 8.45, 4.29], "O98": [9.76, 8.92, 5.99], "O99": [7.98, 7.35, 9.24], "O100": [2.65, 7.69, 10.85], "O101": [6.69, 8.86, 6.8], "O102": [10.95, -0.05, 6.99], "O103": [2.56, 10.01, 5.87], "O104": [8.41, 10.8, 7.94], "Bi105": [4.63, 10.68, 2.52]}}, "gap_in_hse06_ev": 5.22, "gap_in_r2scan_ev": 4.06, "levels": [{"charges": "+2/+1", "above_valence_edge_in_hse06_ev": 1.65, "below_conduction_edge_in_hse06_ev": 3.57, "above_valence_edge_in_r2scan_ev": 0.63, "notes_on_hse06": ["Here a carrier lies mainly on the film's atoms beyond the defect's first neighbours at charge +2 and +1, in a trap that the film has anyway or that the defect made."]}, {"charges": "+1/0", "above_valence_edge_in_hse06_ev": 0.78, "below_conduction_edge_in_hse06_ev": 4.44, "above_valence_edge_in_r2scan_ev": 0.16, "notes_on_hse06": ["Here a carrier lies mainly on the film's atoms beyond the defect's first neighbours at charge +1, in a trap that the film has anyway or that the defect made."]}, {"charges": "0/−1", "above_valence_edge_in_hse06_ev": 3.91, "below_conduction_edge_in_hse06_ev": 1.31, "above_valence_edge_in_r2scan_ev": 3.13}, {"charges": "+2/0", "above_valence_edge_in_hse06_ev": 1.21, "below_conduction_edge_in_hse06_ev": 4.0, "above_valence_edge_in_r2scan_ev": 0.39, "notes_on_hse06": ["Here a carrier lies mainly on the film's atoms beyond the defect's first neighbours at charge +2, in a trap that the film has anyway or that the defect made."]}], "vertical_levels": [{"from_charge": "0", "to_charge": "−1", "above_valence_edge_in_hse06_ev": 5.55, "below_conduction_edge_in_hse06_ev": -0.34, "notes_on_hse06": ["Here it lies within the conduction band."]}, {"from_charge": "−1", "to_charge": "0", "above_valence_edge_in_hse06_ev": 1.71, "below_conduction_edge_in_hse06_ev": 3.5}], "states_in_hse06": [{"charge": "+2", "unpaired_electrons": 0, "carriers": "some trapped elsewhere in the film", "lowest_of_the_charges_tried_at_fermi_levels": "below 1.21 eV", "formation_energy_in_r2scan_ev": 5.61, "correction_included_in_hse06_ev": 0.36, "bonds_of_the_added_Bi": "O at 2.14, O at 2.24, O at 2.24 Å", "new_bonds_between_anions": ["O46–O75 at 1.45 Å"], "trapped_pairs": [{"what": "two holes, in a new bond", "mainly_on": [{"atom": "O46", "from_the_added_atom_angstrom": 5.7, "bonds": "O at 1.46, La at 2.46, La at 2.48, La at 2.58, La at 2.66 Å"}, {"atom": "O75", "from_the_added_atom_angstrom": 6.4, "bonds": "O at 1.46, La at 2.45, La at 2.48, La at 2.92 Å"}]}], "other_minima": [{"uncorrected_energy_over_this_in_hse06_ev": 0.98, "unpaired_electrons": 2}], "unpaired_electrons_tried_in_either_method": [0, 2], "starts": {"HSE06": 2, "r²SCAN": 26}, "largest_force_ev_per_angstrom": 0.027, "relaxed_positions_of_atoms_that_moved_over_0.15_angstrom": {"Al2": [2.64, 8.91, 4.69], "Al10": [3.72, 0.73, 11.16], "Al11": [4.92, 2.27, 4.31], "Al12": [1.02, 10.42, 0.49], "Al16": [10.29, 9.13, 10.4], "Al20": [3.6, 0.28, 6.03], "Al21": [8.03, 9.87, 1.29], "La22": [6.9, 4.7, 2.42], "La23": [7.11, 3.47, 10.68], "La24": [6.98, 4.54, 6.17], "La25": [1.88, 1.17, 3.03], "La26": [2.06, 5.87, 7.12], "La29": [6.78, 10.75, 9.98], "La30": [6.99, 7.44, 11.39], "La33": [1.4, 3.49, 9.81], "La35": [10.36, 1.1, 11.69], "La38": [4.62, 2.19, 8.31], "La40": [9.7, 2.08, 8.03], "La41": [8.24, 1.53, 3.18], "O42": [8.84, -0.04, 1.66], "O43": [5.29, 0.96, 10.38], "O46": [8.27, 1.37, 10.06], "O47": [6.16, 4.04, 8.51], "O49": [2.96, 7.57, 5.89], "O50": [0.82, 0.59, 1.14], "O52": [4.35, 8.59, 3.84], "O54": [8.29, 8.39, 2.18], "O55": [8.74, 9.55, 11.16], "O58": [10.59, 9.19, 8.7], "O59": [-0.19, 11.2, 3.79], "O60": [0.37, 9.22, 1.6], "O63": [8.03, 6.58, 6.57], "O64": [6.17, 2.29, 3.13], "O65": [5.49, 2.63, 5.92], "O67": [6.74, 10.5, 3.98], "O68": [5.49, 5.83, 10.54], "O69": [3.5, 4.53, 8.74], "O71": [9.02, 1.06, 5.42], "O75": [7.44, 1.75, 8.93], "O76": [2.62, 1.51, 6.83], "O78": [5.4, 6.84, 1.72], "O79": [2.33, 10.24, 3.29], "O82": [0.15, 10.47, 10.71], "O84": [4.08, 0.75, 4.42], "O86": [8.13, 5.6, 0.61], "O88": [6.15, 6.2, 4.26], "O90": [4.83, 11.42, 7.2], "O91": [3.65, 1.29, 1.21], "O92": [8.41, 2.89, 1.07], "O95": [2.93, 10.46, 11.43], "O103": [2.74, 10.16, 5.97], "Bi105": [5.01, 10.41, 2.71]}}, {"charge": "+1", "unpaired_electrons": 1, "carriers": "some trapped elsewhere in the film", "formation_energy_in_r2scan_ev": 6.25, "correction_included_in_hse06_ev": 0.1, "bonds_of_the_added_Bi": "O at 2.13, O at 2.23, O at 2.25 Å", "atoms_with_most_spin": [{"atom": "O75", "spin": 0.68, "from_the_added_atom_angstrom": 6.4, "bonds": "La at 2.50, La at 2.54, La at 2.58, La at 2.84, La at 2.90 Å"}, {"atom": "O46", "spin": 0.29, "from_the_added_atom_angstrom": 5.7, "bonds": "La at 2.35, La at 2.38, La at 2.47, La at 2.48 Å"}], "other_minima": [{"uncorrected_energy_over_this_in_hse06_ev": 0.52, "unpaired_electrons": 1, "carriers": "on or beside the defect"}, {"uncorrected_energy_over_this_in_hse06_ev": 2.19, "unpaired_electrons": 1}], "unpaired_electrons_tried_in_either_method": [1], "starts": {"HSE06": 4, "r²SCAN": 30}, "largest_force_ev_per_angstrom": 0.037, "relaxed_positions_of_atoms_that_moved_over_0.15_angstrom": {"Al2": [2.63, 8.89, 4.67], "Al11": [4.89, 2.3, 4.28], "Al12": [1.05, 10.43, 0.47], "Al19": [4.78, 6.91, 3.42], "Al20": [3.55, 0.26, 5.99], "Al21": [8.05, 9.87, 1.31], "La22": [6.9, 4.7, 2.4], "La24": [6.99, 4.51, 6.22], "La25": [1.87, 1.18, 3.01], "La26": [2.06, 5.86, 7.14], "La29": [6.89, 10.79, 9.98], "La30": [6.97, 7.44, 11.38], "La33": [1.42, 3.46, 9.79], "La35": [10.33, 1.11, 11.66], "La36": [6.96, 11.31, 6.31], "La38": [4.65, 2.21, 8.23], "La40": [9.58, 1.98, 8.08], "La41": [8.2, 1.49, 3.22], "O42": [8.85, -0.02, 1.67], "O49": [2.96, 7.56, 5.87], "O50": [0.84, 0.59, 1.13], "O52": [4.38, 8.59, 3.86], "O54": [8.33, 8.45, 2.28], "O55": [8.77, 9.53, 11.19], "O59": [-0.17, 11.19, 3.8], "O60": [0.36, 9.23, 1.58], "O61": [5.26, 3.88, 0.84], "O64": [6.15, 2.29, 3.11], "O65": [5.41, 2.72, 5.88], "O67": [6.73, 10.59, 3.99], "O68": [5.35, 6.01, 10.55], "O69": [3.52, 4.53, 8.72], "O71": [9.03, 1.03, 5.44], "O75": [7.12, 1.61, 8.22], "O78": [5.42, 6.84, 1.75], "O79": [2.33, 10.21, 3.27], "O82": [0.17, 10.47, 10.7], "O84": [4.02, 0.78, 4.39], "O87": [6.32, 9.9, 0.97], "O88": [6.16, 6.2, 4.28], "O90": [4.77, 11.39, 7.13], "O91": [3.65, 1.3, 1.18], "O92": [8.35, 2.93, 1.09], "O95": [2.95, 10.49, 11.4], "O103": [2.69, 10.14, 5.94], "Bi105": [5.03, 10.41, 2.72]}}, {"charge": "0", "unpaired_electrons": 0, "carriers": "on or beside the defect", "lowest_of_the_charges_tried_at_fermi_levels": "above 1.21 eV and below 3.91 eV", "formation_energy_in_r2scan_ev": 6.4, "bonds_of_the_added_Bi": "O at 2.10, O at 2.23, O at 2.25 Å", "other_minima": [{"uncorrected_energy_over_this_in_hse06_ev": 0.22, "unpaired_electrons": 0}], "unpaired_electrons_tried_in_either_method": [0, 2], "starts": {"HSE06": 2, "r²SCAN": 41}, "largest_force_ev_per_angstrom": 0.01, "relaxed_positions_of_atoms_that_moved_over_0.15_angstrom": {"Al2": [2.64, 8.88, 4.67], "Al11": [4.8, 2.39, 4.28], "Al12": [1.07, 10.44, 0.47], "Al20": [3.52, 0.26, 5.95], "Al21": [8.07, 9.87, 1.35], "La22": [6.91, 4.7, 2.47], "La25": [1.87, 1.2, 3.0], "La26": [2.1, 5.84, 7.16], "La30": [6.99, 7.43, 11.4], "La33": [1.46, 3.43, 9.78], "La35": [10.33, 1.13, 11.65], "La41": [8.2, 1.48, 3.22], "O42": [8.89, -0.03, 1.68], "O49": [2.97, 7.56, 5.87], "O50": [0.87, 0.6, 1.13], "O52": [4.39, 8.62, 3.87], "O54": [8.33, 8.45, 2.32], "O55": [8.79, 9.5, 11.23], "O58": [10.63, 9.15, 8.73], "O60": [0.39, 9.23, 1.57], "O64": [6.17, 2.37, 3.24], "O67": [6.71, 10.65, 3.91], "O68": [5.34, 6.04, 10.59], "O79": [2.36, 10.21, 3.26], "O82": [0.19, 10.47, 10.7], "O84": [4.01, 0.82, 4.38], "O85": [8.33, 3.87, 4.25], "O88": [6.16, 6.22, 4.24], "O90": [4.76, 11.38, 7.07], "O92": [8.35, 2.95, 1.14], "O95": [2.98, 10.5, 11.4], "O103": [2.67, 10.14, 5.93], "Bi105": [5.02, 10.42, 2.69]}}, {"charge": "−1", "unpaired_electrons": 1, "carriers": "on or beside the defect", "lowest_of_the_charges_tried_at_fermi_levels": "above 3.91 eV", "formation_energy_in_r2scan_ev": 9.53, "correction_included_in_hse06_ev": 0.1, "bonds_of_the_added_Bi": "O at 2.25, O at 2.27, O at 2.37 Å", "atoms_with_most_spin": [{"atom": "Bi105", "spin": 0.64}], "other_minima": [{"uncorrected_energy_over_this_in_hse06_ev": 0.17, "unpaired_electrons": 1}], "unpaired_electrons_tried_in_either_method": [1], "starts": {"HSE06": 3, "r²SCAN": 38}, "largest_force_ev_per_angstrom": 0.024, "relaxed_positions_of_atoms_that_moved_over_0.15_angstrom": {"Al2": [2.61, 8.84, 4.75], "Al11": [4.73, 2.43, 4.37], "Al12": [1.01, 10.43, 0.45], "Al16": [10.3, 9.08, 10.35], "Al19": [4.72, 6.86, 3.46], "Al20": [3.47, 0.24, 5.95], "La22": [6.91, 4.73, 2.48], "La24": [7.05, 4.14, 6.22], "La25": [1.81, 1.27, 2.99], "La35": [10.25, 1.06, 11.64], "La41": [8.25, 1.54, 3.21], "O42": [8.72, -0.05, 1.64], "O49": [2.94, 7.54, 5.97], "O50": [0.8, 0.58, 1.13], "O52": [4.27, 8.52, 3.9], "O54": [8.27, 8.33, 2.34], "O55": [8.7, 9.42, 10.89], "O59": [-0.17, 11.19, 3.78], "O60": [0.4, 9.21, 1.58], "O64": [6.24, 2.41, 3.57], "O65": [4.88, 3.14, 5.93], "O67": [7.21, 10.4, 3.84], "O70": [0.43, 2.09, 5.06], "O78": [5.4, 6.83, 1.81], "O79": [2.33, 10.22, 3.29], "O82": [0.14, 10.44, 10.69], "O84": [3.82, 0.94, 4.42], "O85": [8.4, 3.94, 4.21], "O87": [6.33, 9.79, 0.99], "O88": [6.08, 6.13, 4.3], "O91": [3.62, 1.32, 1.12], "O92": [8.36, 2.95, 1.16], "O95": [2.94, 10.52, 11.4], "O99": [7.9, 7.18, 9.19], "O103": [2.63, 10.12, 5.97], "Bi105": [4.41, 9.96, 2.18]}}]}